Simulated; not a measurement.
{"formula": "MgGa2Te4", "space_group": "P-42m", "property": "lattice thermal conductivity", "of": {"temperature_K": 300}, "method": {"name": "the phonons' Boltzmann equation with three-phonon, four-phonon and isotope scattering, and wave-like tunnelling between branches, on forces from r²SCAN+rVV10", "program": "The DFT code, phono3py 4.13 and FourPhonon 1.3, with our own scripts for the force constants", "known_error": "In our test of r²SCAN near 300 K on 44 crystals that are bonded in three dimensions, it lay typically 13% above single crystals' measured values and 50% above polycrystals', and one in ten was off by a factor of 2."}, "notes": ["The crystal is taken as perfectly ordered, and any mixing of its elements on one kind of site, as in a solid solution, would usually lower the conductivity, and greatly if their masses differ widely.", "The conductivity is a mean over directions, for the perfect lattice as it is at 0 K, whether or not that survives to this temperature.", "The force constants were fitted to the forces in 148 randomly displaced supercells, with Born charges found by perturbation theory with r²SCAN.", "The strongest bonds set the cubic forces' share, which says little of a loosely held atom.", "The carriers' medians are weighted by the heat that each mode carries, and that of the free path needn't be the product of the other two. These medians follow whichever modes still carry the heat, so more scattering can raise them.", "The carriers' speed along a direction is only its part that way, and the figures that name no direction are of the mean.", "Branches are counted from the lowest at each wavevector.", "The phonons' mesh has 1,859 wavevectors, and a listed mode's share of the heat is that of all its equivalent wavevectors together. The modes nearest Γ also stand for the longer waves that the mesh misses, so their shares, and those of the lowest frequencies, depend on the mesh.", "Tunnelling between branches is in the conductivity, and is left out of the shares of the heat and of the medians.", "The grains' walls are taken to scatter every phonon. The values by axis within one grain include tunnelling.", "Wavevectors q are in the reciprocal axes of the conventional cell.", "The values leave out spin–orbit coupling.", "The remaining notes are on the crystal's structure and ground state.", "Without spin–orbit coupling, a narrow gap in r²SCAN+rVV10 of a compound of Sb, Te, Hg or Tl can be too wide as well as too narrow.", "With spin–orbit coupling a gap in r²SCAN+rVV10 is usually too narrow, so it needn't be nearer the real one than the gap without."], "caution": "The crystal's structure or ground state is in some doubt; see the notes after the results.", "values": {"conductivity_W_per_m_K": 5.7, "conductivity_by_axis_W_per_m_K": {"a": 6.8, "b": 6.8, "c": 3.4}, "isotopically_pure_conductivity_W_per_m_K": 5.9, "conductivity_in_100_nm_grains_W_per_m_K": 3.4, "conductivity_by_axis_within_one_100_nm_grain_W_per_m_K": {"a": 4.2, "b": 4.2, "c": 1.9}, "frequency_below_which_heat_is_carried_in_100_nm_grains_cm-1": {"50%": 43, "90%": 89}, "percent_of_heat_by_the_lowest_three_branches_in_100_nm_grains": 60, "lattice_thermal_diffusivity_mm2_per_s": 4.6, "isochoric_heat_capacity_MJ_per_m3_K": 1.24, "heat_carriers": {"median_free_path_nm": 57, "median_speed_km_per_s": 1.6, "median_lifetime_ps": 32, "percent_of_heat_capacity_that_carries_half_the_heat": 2.6}, "heat_carriers_along_the_best_direction": {"median_speed_km_per_s": 1.3, "median_lifetime_ps": 29, "percent_of_heat_capacity_that_carries_half_the_heat": 1.8}, "heat_carriers_along_the_worst_direction": {"median_speed_km_per_s": 1.2, "median_lifetime_ps": 44, "percent_of_heat_capacity_that_carries_half_the_heat": 0.63}, "frequency_below_which_heat_is_carried_cm-1": {"50%": 36, "90%": 77}, "percent_of_heat_by_frequency_cm-1": {"0 to 10": 4, "10 to 20": 15, "20 to 30": 17, "30 to 40": 23, "40 to 50": 12, "50 to 60": 8, "60 to 70": 7, "70 to 80": 5, "80 to 90": 2, "90 to 100": 2, "over 100": 4}, "percent_of_heat_by_branch": {"1": 26, "2": 25, "3": 22, "4": 4, "5": 4, "6": 5, "7 to 21": 14}, "modes_that_carry_the_most_heat": [{"branch": 3, "at": "q = (1/13, 0, 0)", "equivalent_wavevectors": 4, "frequency_cm-1": 14, "speed_km_per_s": 3.2, "lifetime_ps": 180, "percent_of_heat": 2.3}, {"branch": 2, "at": "q = (1/13, 0, 0)", "equivalent_wavevectors": 4, "frequency_cm-1": 11, "speed_km_per_s": 2.4, "lifetime_ps": 280, "percent_of_heat": 2.1}, {"branch": 3, "at": "q = (1/13, 0, 1/11)", "equivalent_wavevectors": 8, "frequency_cm-1": 21, "speed_km_per_s": 3.0, "lifetime_ps": 80, "percent_of_heat": 1.6}, {"branch": 3, "at": "q = (0, 0, 1/11)", "equivalent_wavevectors": 2, "frequency_cm-1": 14, "speed_km_per_s": 2.9, "lifetime_ps": 260, "percent_of_heat": 1.6}, {"branch": 1, "at": "q = (1/13, 0, 1/11)", "equivalent_wavevectors": 8, "frequency_cm-1": 10, "speed_km_per_s": 1.5, "lifetime_ps": 280, "percent_of_heat": 1.5}, {"branch": 3, "at": "q = (2/13, 1/13, 1/11)", "equivalent_wavevectors": 16, "frequency_cm-1": 38, "speed_km_per_s": 3.1, "lifetime_ps": 42, "percent_of_heat": 1.4}, {"branch": 1, "at": "q = (2/13, 1/13, 0)", "equivalent_wavevectors": 8, "frequency_cm-1": 15, "speed_km_per_s": 2.8, "lifetime_ps": 100, "percent_of_heat": 1.4}, {"branch": 2, "at": "q = (1/13, 0, 1/11)", "equivalent_wavevectors": 8, "frequency_cm-1": 15, "speed_km_per_s": 2.3, "lifetime_ps": 110, "percent_of_heat": 1.4}], "heat_capacity_weighted_anharmonic_linewidth_percent_of_frequency": 0.8, "cubic_forces_at_classical_thermal_displacements_percent_of_harmonic": 20, "four_phonon_percent_of_heat_carrying_phonons_scattering": 10, "tunnelling_percent_of_conductivity": 1}, "structure": {"cell": {"a": 5.962, "c": 6.263}, "sites": [["Mg", "1a", 0, 0, 0], ["Ga", "2f", 0.5, 0, 0.5], ["Te", "4n", 0.2722, 0.2722, 0.2463]], "relaxed_in": "r²SCAN+rVV10", "starting_structure": "a calculated one from the Alexandria database"}, "ground_state": {"method": "r²SCAN+rVV10", "program": "dft", "energy_above_hull_meV_per_atom": 20, "magnetic_order": "none"}, "notes_on_the_results": {"notes": ["The conductivity would be 13% higher without four-phonon scattering, and 4% lower in the relaxation-time approximation.", "Our own correction for the longest sound waves, which phono3py's mesh samples poorly, gives 7% of the conductivity.", "By the fitted force constants, the lowest optical mode at Γ is 56 cm⁻¹, moving the atoms mostly perpendicular to c, with 76% of its kinetic energy on Te and 15% on Ga; and the lowest mode of the waves that double the cell, at A, is 21 cm⁻¹, moving the atoms mostly perpendicular to c, with 71% of its kinetic energy on Te and 29% on Ga. Under 40 cm⁻¹ the fit can be off by tens of cm⁻¹, and can hide a weak instability. A mode can be low because its atoms are heavy, so these shares needn't show which atom is held most loosely.", "A separate calculation of its harmonic spectrum, by frozen waves, found no imaginary mode at its own wavevectors.", "The remaining notes are on the crystal's structure and ground state.", "The crystal lies 20 meV per atom above another structure of this formula, one built by analogy with a form of ZnGa₂Te₄, in space group I-4."]}, "run_times": {"this_property": ["Drawing of randomly displaced supercells: 1 s on 4 vCPUs (AMD EPYC).", "r²SCAN+rVV10 single point, 88 runs: from 5 s (28 atoms, 2×2×2 k-mesh) to 33 s (35 atoms, 9 k-points) on 16 vCPUs, summing to 21 min.", "r²SCAN+rVV10 single point, 64 runs: from 18 s (21 atoms, 2×2×2 k-mesh) to 52 s (21 atoms, 12 k-points) on 4 vCPUs (Intel Xeon), summing to 33 min.", "r²SCAN DFPT permittivity and Born charges with their ground state (7 atoms, 96 k-points, 448-point k-mesh for the density and further k-points of its own for the field's response): 72 s on 16 vCPUs (Intel Xeon).", "phono3py and FourPhonon, phonon Boltzmann transport with three-phonon scattering and randomly sampled four-phonon processes, after a fit of force constants to given forces (7 atoms, 1,859 three-phonon q-points): 4.0 min on 16 vCPUs (AMD EPYC).", "Together these used 9.1 vCPU-hours."]}}